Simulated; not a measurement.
{"formula": "Pt4Sn12Bi", "space_group": "Im-3", "property": "electric field gradients and quadrupole couplings", "method": {"name": "r²SCAN", "program": "dft", "known_error": "These runs use's own PAW data, which differ from the ground state's."}, "notes": ["The gradients are for atoms at rest. Vzz is the tensor's principal value of largest size.", "Spin–orbit coupling is left out, which can move the gradients at and beside Pt, Sn and Bi. In our tests it moved some heavy elements' by next to nothing, and Bi's in Bi₂Se₃ by over half.", "We haven't compared a gradient at Pt with measurement, so the known error doesn't cover it.", "The remaining notes are on the crystal's structure and ground state.", "r²SCAN puts grey tin, the reference for Sn, about 0.1 eV per atom too far below white tin, the metal (against the real difference in Mehl et al., arXiv:2010.07168). So a metal's formation energy can be about 0.1 eV too high for each Sn atom, as our fit to measured intermetallics also finds, with a wide scatter. That changes its energy above the hull only where elemental Sn is a competing phase."], "caution": "Some of these results are doubtful; see the notes after them.", "values": {"sites": {"Pt": {"Vzz_1e21_V_per_m2": 5.0, "asymmetry": 0.0, "Vzz_axis": "along ⟨111⟩"}, "Sn": {"Vzz_1e21_V_per_m2": 15.7, "asymmetry": 0.96}, "Bi": {"Vzz_1e21_V_per_m2": 0.0}}}, "structure": {"cell": {"a": 9.526}, "sites": [["Pt", "8c", 0.25, 0.25, 0.25], ["Sn", "24g", 0, 0.1547, 0.3345], ["Bi", "2a", 0, 0, 0]], "relaxed_in": "r²SCAN", "starting_structure": "a calculated one from the Alexandria database"}, "ground_state": {"method": "r²SCAN", "program": "dft", "energy_above_hull_meV_per_atom": 89, "magnetic_order": "none"}, "notes_on_the_results": {"notes": ["Among the atoms of Pt, Vzz lies along 4 different directions.", "By Löwdin's projections in the DFT code, Pt's d orbitals hold 9.05 electrons, and dxy + dx²−y² − (dxz + dyz)/2 − dz² is −0.04, with z along the axis of Vzz. These counts move charge from anions to cations, so they compare only between sites with like neighbours, and to about 0.03 electron. A positive imbalance makes Vzz more positive, but uneven p orbitals, which aren't counted, often outweigh it.", "The gradient at Pt is what is left of large parts that cancel.", "At Sn, a coarser mesh of k-points may change the gradient by up to a quarter, or by 0.04 × 10²¹ V/m² where it is small.", "Where the asymmetry is near 1, Vzz's sign and axis say little."]}, "run_times": {"this_property": ["r²SCAN single point with electric field gradients (17 atoms, 8×8×8 k-mesh): 64 s on 4 vCPUs (Intel Xeon).", "r²SCAN single point with electric field gradients on a coarser k-mesh as a check (17 atoms, 6×6×6 k-mesh): 32 s on 4 vCPUs (Intel Xeon).", "r²SCAN single point (17 atoms, 6×6×6 k-mesh): 57 s on 4 vCPUs (Intel Xeon).", "Together these used 10 vCPU-minutes."]}}